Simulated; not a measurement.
{"property": "hyperfine couplings of a paramagnetic defect, as ESR and ENDOR would see them", "host": "wurtzite AlN", "formula": "AlN", "defect": "Y on a site of Al", "symbol": "Y_Al", "charge": 1, "spin_S": "1/2", "method": "Every coupling is calculated by DFT, and not measured, in the plane-wave PAW program VASP 6.6.1 (a patched build), with the tensors as in Szász, Hornos, Marsman and Gali (Phys. Rev. B 88, 075202). Each is under its method's name: the screened hybrid HSE06; DD-PBE0, an unscreened hybrid with a share of 1/ε∞ = 0.236 of exact exchange (with ε∞ from r²SCAN in our DFT code); the meta-GGA r²SCAN; or the GGA PBEsol. With less exact exchange a trapped carrier tends to spread further. The cell has 160 sites, on r²SCAN's lattice from our DFT code, with the Γ point alone, a cutoff of 400 eV and the PAW files Al_GW, N and Y_sv. The starting structure and the spin came from an earlier search over sites, shapes and spins, in r²SCAN and HSE06 in our DFT code. HSE06 relaxed it at that spin, aiming at forces under 0.05 eV/Å. Each method was then made self-consistent at that one structure and spin, from HSE06's orbitals. To show the one k-point's error, which is probably smaller in the hybrids, PBEsol was also run on a 2×2×2 Monkhorst–Pack mesh. The contact term includes VASP's perturbative term for the core's polarisation at N, which VASP finds with a GGA's potential in every method. It leaves out the frozen core's polarisation at Al and Y. The calculation is scalar-relativistic, with no spin–orbit coupling, and so has no g shift and no orbital term. It has no vibrations either. Nuclear spins, moments and abundances are from EasySpin's table, after Stone (IAEA INDC(NDS)-0658 and 0650).", "lab_check": "For nuclei other than transition-metal guests' own, the method passed its check against 73 measured couplings of 45 centres: HSE06's median error in a coupling's size was 7%, with 65 within 30%. DD-PBE0's was 7%, r²SCAN's 10% and PBEsol's 19%. HSE06's median error in 16 measured quadrupole couplings' sizes was 8%, and 58 of 71 centres had the point group of their source's model. Signs weren't checked, and many of the measured values were read from abstracts or from others' tables. Another 8 measured centres have no finished calculation.", "known_error": "In tests in HSE06 on a few centres, the largest coupling of the atom with the most spin changed by up to 7% in a cell twice as large (5 centres, in SiC, AlN, Si₃N₄ and HfO₂), by up to 3% with a higher cutoff and finer grids (9 centres), and by under 1% when relaxed further (10). In the first two of those tests, weaker couplings changed by up to 11% and 6%. All of those were at the Γ point. For five more centres in smaller cells of InGaZnO₄, In₂O₃ and ZnO, three of them at a mean-value point, the higher cutoff and finer grids changed none by over 4%. In narrower gaps the spin reaches further, and the errors are larger: for Se⁺ in Si, in PBEsol, 512 sites on a mesh changed the nearest Si's coupling by about 20%, and a weaker one by over a factor of two. Each PAW file was tested on a few small radicals or free ions, against all-electron X2C in PySCF in the same functional, with the coupling's operator by our own code. Each isotope below has VASP's error in a for the worst test with s-like spin, and for the worst with pure p or d spin, whose a comes from polarisation alone, where there was such a test. Those errors are percentages of the all-electron HSE06 value, and a positive one lies on the side away from zero. With p or d spin, much of r²SCAN's and PBEsol's difference from HSE06 in a is this error in the core's treatment, so b and the atoms' spins compare the functionals more fairly. The field gradients weren't tested in that way. Quadrupole couplings of B, Zn, Ga, Ge and In may be somewhat off. Searching 61 defects again, with three times the random moves, found a lower state at 7 of their 183 stable charges (4%).", "definitions": "Couplings are for H = S·A·I, with the state's whole spin S, and include the sign of the isotope's magnetic moment. The isotropic part a is the contact term. The axial part b is half of the dipolar principal value of largest size, so an axial tensor has a + 2b along its axis and a − b across it. At g = 2, 28.0 MHz splits a line by 1 mT. Vzz is the electric field gradient's principal value of largest size, and η is |Vxx − Vyy|/|Vzz|. In the methods other than HSE06, b and Vzz are from the principal values whose axes lie nearest to HSE06's. An atom's spin is the net spin, in electrons, of all the space that is nearer to it than to any other atom, so a vacancy's is shared among its neighbours. The parts by angular momentum are those within its PAW sphere, which misses much of a diffuse orbital and can take in some of a neighbour's. Places are in Å from the defect's middle. They and the axes are in the Cartesian frame of the primitive cell below. A small v is a vacancy.", "notes": ["The quadrupole coupling of Al may be somewhat too small, through its PAW file."], "structure_in_HSE06": {"in_words": "One Y lies on a 4-fold site of Al, with 5 N at 2.14 to 2.84 Å.", "atoms_as_element_x_y_z_spin": ["Y 0.00 0.00 0.00 0.05", "N 1.84 0.95 -0.52 0.02", "N 0.10 -2.07 -0.53 0.02", "N 0.08 -0.05 2.19 0.00", "N -1.84 1.06 -0.60 0.68"]}, "spin_on_all_atoms_by_element": {"HSE06": {"Al": -0.01, "N": 0.95, "Y": 0.05}, "DD-PBE0": {"Al": -0.01, "N": 0.95, "Y": 0.05}, "r²SCAN": {"Al": 0.0, "N": 0.95, "Y": 0.05}, "PBEsol": {"Al": 0.02, "N": 0.93, "Y": 0.05}, "PBEsol on the mesh": {"Al": 0.02, "N": 0.93, "Y": 0.04}}, "isotopes": {"⁸⁹Y": {"I": "1/2", "γ/2π_MHz/T": -2.095, "natural_abundance_percent": 100.0, "tests_on_radicals": {"with pure d spin": "none", "with s-like spin": {"all_electron_a_in_HSE06_MHz": -782, "VASP's_error_percent": {"HSE06": 3, "r²SCAN": 4, "PBEsol": 3}}, "VASP's_error_in_b_in_HSE06_percent": 8}}, "¹⁴N": {"I": "1", "γ/2π_MHz/T": 3.078, "Q_barn": 0.02044, "natural_abundance_percent": 99.632, "tests_on_radicals": {"with s-like spin": {"all_electron_a_in_HSE06_MHz": 127, "VASP's_error_percent": {"HSE06": 2, "r²SCAN": 13, "PBEsol": 5}}, "with pure p spin": {"all_electron_a_in_HSE06_MHz": 26.2, "VASP's_error_percent": {"HSE06": 6, "r²SCAN": 67, "PBEsol": 22}}, "VASP's_error_in_b_in_HSE06_percent": 3}}, "²⁷Al": {"I": "5/2", "γ/2π_MHz/T": 11.103, "Q_barn": 0.1466, "natural_abundance_percent": 100.0, "tests_on_radicals": {"with s-like spin": {"all_electron_a_in_HSE06_MHz": 640, "VASP's_error_percent": {"HSE06": -1, "r²SCAN": -5, "PBEsol": 0}}, "with pure p spin": {"all_electron_a_in_HSE06_MHz": -118, "VASP's_error_percent": {"HSE06": 4, "r²SCAN": 11, "PBEsol": -4}}, "VASP's_error_in_b_in_HSE06_percent": 0}}}, "about_the_shells": "No symmetry was imposed on the runs. The approximate point group has those of the crystal's operations that keep the nearby atoms within 0.07 Å (0.2 Å in a flexible network, if its bonds match), and the main spins and their couplings within 15%, in HSE06 or on a mesh if one was run. Spins and tensors are averaged over it, since the supercell and its k-point often have less symmetry than the defect. Where they split like nuclei by more than that, the group found is too low. A shell is the nuclei of one element that lie about as far from the defect's middle and whose principal values match within about 5% of the largest, by symmetry or by chance. Its values are their mean, and its place, neighbours and axis are those of one of them. Only the defect's own atoms, those with the most spin and the most strongly coupled are given, and none that lies nearly as close to the defect's image in the next cell. The values are for one frozen structure, whose spin can be gathered on fewer atoms than ESR finds. A real centre that hops or tunnels between like distortions shows their average, and one on another of the host's sites may differ.", "approximate_point_group": "Cs", "shells": [{"nucleus": "⁸⁹Y", "count": 1, "role": "the defect's own", "place_Å": "0.00 0.00 0.00", "from_the_nearest_atom_with_the_most_spin_Å": 2.21, "neighbours": "5 N at 2.14 to 2.84 Å", "spin_on_each_atom": {"HSE06": 0.053, "DD-PBE0": 0.053, "r²SCAN": 0.049, "PBEsol": 0.046, "PBEsol on the mesh": 0.044}, "spin_in_its_sphere_in_HSE06": {"s": 0.001, "p": 0.066, "d": 0.065, "f": 0.007}, "isotropic_a_MHz": {"PBEsol": 10.6, "PBEsol on the mesh": 5.4}, "axial_b_MHz": {"HSE06": -14.1, "DD-PBE0": -14.1, "r²SCAN": -13.9, "PBEsol": -12.0, "PBEsol on the mesh": -11.7}, "principal_values_in_HSE06_MHz": [-41.1, 1.45, 0.75], "axis_of_b_in_HSE06": "0.85 -0.49 0.18"}, {"nucleus": "¹⁴N", "count": 1, "role": "the one with the most spin in HSE06", "place_Å": "-1.84 1.06 -0.60", "neighbours": "3 Al at 1.91 to 1.96 Å and 1 Y at 2.21 Å", "spin_on_each_atom": {"HSE06": 0.679, "DD-PBE0": 0.675, "r²SCAN": 0.58, "PBEsol": 0.427, "PBEsol on the mesh": 0.435}, "spin_in_its_sphere_in_HSE06": {"s": 0.018, "p": 0.451}, "isotropic_a_MHz": {"HSE06": 25.0, "DD-PBE0": 24.3, "r²SCAN": 37.9, "PBEsol": 14.1, "PBEsol on the mesh": 14.5}, "core's_part_of_a_in_HSE06_MHz": -32.5, "axial_b_MHz": {"HSE06": 32.5, "DD-PBE0": 32.4, "r²SCAN": 28.5, "PBEsol": 20.2, "PBEsol on the mesh": 20.5}, "principal_values_in_HSE06_MHz": [90.0, -7.53, -7.49], "axis_of_b_in_HSE06": "0.82 -0.47 0.33", "quadrupole_coupling_eQVzz/h_MHz": {"HSE06": 4.66, "DD-PBE0": 4.64, "r²SCAN": 3.78, "PBEsol": 2.4, "PBEsol on the mesh": 2.44}, "η_in_HSE06": 0.03}, {"nucleus": "²⁷Al", "count": 2, "place_Å": "-3.16 -0.09 0.17", "from_the_nearest_atom_with_the_most_spin_Å": 1.91, "neighbours": "4 N at 1.85 to 1.91 Å", "spin_on_each_atom": {"HSE06": -0.006, "DD-PBE0": -0.006, "r²SCAN": -0.006, "PBEsol": -0.002, "PBEsol on the mesh": -0.002}, "spin_in_its_sphere_in_HSE06": {"s": -0.003, "p": -0.005, "d": 0.003}, "isotropic_a_MHz": {"HSE06": -26.5, "DD-PBE0": -26.3, "r²SCAN": -22.7, "PBEsol": -15.6, "PBEsol on the mesh": -16.1}, "axial_b_MHz": {"HSE06": 0.76, "DD-PBE0": 0.76, "r²SCAN": 0.48, "PBEsol": 0.42, "PBEsol on the mesh": 0.41}, "principal_values_in_HSE06_MHz": [-27.5, -27.0, -25.0], "axis_of_b_in_HSE06": "0.82 0.48 -0.31", "quadrupole_coupling_eQVzz/h_MHz": {"HSE06": 7.86, "DD-PBE0": 7.84, "r²SCAN": 6.86, "PBEsol": 6.09, "PBEsol on the mesh": 6.11}, "η_in_HSE06": 0.65}, {"nucleus": "²⁷Al", "count": 1, "place_Å": "-1.54 0.89 -2.53", "from_the_nearest_atom_with_the_most_spin_Å": 1.96, "neighbours": "4 N at 1.85 to 1.96 Å", "spin_on_each_atom": {"HSE06": -0.002, "DD-PBE0": -0.002, "r²SCAN": -0.003, "PBEsol": 0.001, "PBEsol on the mesh": 0.001}, "spin_in_its_sphere_in_HSE06": {"s": -0.002, "p": -0.004, "d": 0.003}, "isotropic_a_MHz": {"HSE06": -20.4, "DD-PBE0": -20.2, "r²SCAN": -18.8, "PBEsol": -12.8, "PBEsol on the mesh": -12.9}, "axial_b_MHz": {"HSE06": 0.92, "DD-PBE0": 0.92, "r²SCAN": 0.65, "PBEsol": 0.55, "PBEsol on the mesh": 0.56}, "principal_values_in_HSE06_MHz": [-21.6, -21.0, -18.5], "axis_of_b_in_HSE06": "-0.24 0.14 0.96", "quadrupole_coupling_eQVzz/h_MHz": {"HSE06": 11.5, "DD-PBE0": 11.4, "r²SCAN": 10.5, "PBEsol": 9.66, "PBEsol on the mesh": 9.66}, "η_in_HSE06": 0.41}, {"nucleus": "¹⁴N", "count": 2, "place_Å": "-4.61 0.86 -0.47", "from_the_nearest_atom_with_the_most_spin_Å": 2.78, "neighbours": "4 Al at 1.85 to 1.91 Å", "spin_on_each_atom": {"HSE06": 0.068, "DD-PBE0": 0.068, "r²SCAN": 0.071, "PBEsol": 0.066, "PBEsol on the mesh": 0.068}, "spin_in_its_sphere_in_HSE06": {"s": 0.002, "p": 0.051}, "isotropic_a_MHz": {"HSE06": 2.98, "DD-PBE0": 2.88, "r²SCAN": 4.09, "PBEsol": 1.23, "PBEsol on the mesh": 1.38}, "core's_part_of_a_in_HSE06_MHz": -3.74, "axial_b_MHz": {"HSE06": 3.87, "DD-PBE0": 3.89, "r²SCAN": 4.0, "PBEsol": 3.47, "PBEsol on the mesh": 3.55}, "principal_values_in_HSE06_MHz": [10.7, -0.9, -0.88], "axis_of_b_in_HSE06": "1.00 0.05 -0.04", "quadrupole_coupling_eQVzz/h_MHz": {"HSE06": 0.19, "DD-PBE0": 0.2, "r²SCAN": 0.17, "PBEsol": 0.15, "PBEsol on the mesh": 0.12}, "η_in_HSE06": 0.66}, {"nucleus": "²⁷Al", "count": 2, "place_Å": "-3.03 5.37 0.14", "from_the_nearest_atom_with_the_most_spin_Å": 4.53, "neighbours": "4 N at 1.87 to 1.90 Å", "spin_on_each_atom": {"HSE06": 0.005, "DD-PBE0": 0.005, "r²SCAN": 0.005, "PBEsol": 0.005, "PBEsol on the mesh": 0.005}, "spin_in_its_sphere_in_HSE06": {"p": 0.004, "d": 0.002}, "isotropic_a_MHz": {"HSE06": 0.92, "DD-PBE0": 1.1, "r²SCAN": 0.39, "PBEsol": -0.49, "PBEsol on the mesh": 0.0}, "axial_b_MHz": {"HSE06": 1.82, "DD-PBE0": 1.84, "r²SCAN": 1.84, "PBEsol": 1.66, "PBEsol on the mesh": 1.7}, "principal_values_in_HSE06_MHz": [4.56, -0.93, -0.85], "axis_of_b_in_HSE06": "-0.04 0.95 0.32", "quadrupole_coupling_eQVzz/h_MHz": {"HSE06": -2.77, "DD-PBE0": -2.77, "r²SCAN": -2.6, "PBEsol": -2.4, "PBEsol on the mesh": -2.39}, "η_in_HSE06": 0.48}, {"nucleus": "¹⁴N", "count": 2, "place_Å": "1.84 0.95 -0.52", "from_the_nearest_atom_with_the_most_spin_Å": 3.68, "neighbours": "3 Al at 1.85 to 1.88 Å and 1 Y at 2.14 Å", "spin_on_each_atom": {"HSE06": 0.023, "DD-PBE0": 0.024, "r²SCAN": 0.041, "PBEsol": 0.051, "PBEsol on the mesh": 0.051}, "spin_in_its_sphere_in_HSE06": {"p": 0.017}, "isotropic_a_MHz": {"HSE06": 0.56, "DD-PBE0": 0.54, "r²SCAN": 1.84, "PBEsol": 0.76, "PBEsol on the mesh": 0.81}, "core's_part_of_a_in_HSE06_MHz": -1.26, "axial_b_MHz": {"HSE06": 1.23, "DD-PBE0": 1.25, "r²SCAN": 2.07, "PBEsol": 2.37, "PBEsol on the mesh": 2.22}, "principal_values_in_HSE06_MHz": [3.02, -0.81, -0.54], "axis_of_b_in_HSE06": "0.47 0.76 -0.44", "quadrupole_coupling_eQVzz/h_MHz": {"HSE06": -1.01, "DD-PBE0": -1.01, "r²SCAN": -0.92, "PBEsol": -0.82, "PBEsol on the mesh": -0.89}, "η_in_HSE06": 0.05}, {"nucleus": "²⁷Al", "count": 2, "place_Å": "1.67 -2.81 0.13", "from_the_nearest_atom_with_the_most_spin_Å": 5.27, "neighbours": "4 N at 1.86 to 1.90 Å", "spin_on_each_atom": {"HSE06": 0.0, "DD-PBE0": 0.0, "r²SCAN": 0.0, "PBEsol": 0.0, "PBEsol on the mesh": 0.0}, "isotropic_a_MHz": {"HSE06": 2.38, "DD-PBE0": 2.42, "r²SCAN": 1.53, "PBEsol": 0.61, "PBEsol on the mesh": -1.19}, "axial_b_MHz": {"HSE06": 0.16, "DD-PBE0": 0.16, "r²SCAN": 0.18, "PBEsol": 0.19, "PBEsol on the mesh": 0.28}, "principal_values_in_HSE06_MHz": [2.7, 2.33, 2.11], "axis_of_b_in_HSE06": "-0.63 0.77 -0.13", "quadrupole_coupling_eQVzz/h_MHz": {"HSE06": 2.39, "DD-PBE0": 2.39, "r²SCAN": 2.33, "PBEsol": 2.35, "PBEsol on the mesh": 2.31}, "η_in_HSE06": 0.72}], "agreement_between_methods": {"about": "Each is against HSE06. The overlap is 1 − Σ|s − s′|/Σ(|s| + |s′|) over all atoms, and is 1 where their spins are the same. The counts and the mean are over the shells above that have a principal value of 5 MHz or more in HSE06, and the mean is of the changes' sizes, in the principal value whose axis lies nearest to that of HSE06's largest. DD-PBE0 has nearly HSE06's share of exact exchange in this host, so their agreement is little test.", "DD-PBE0": {"overlap_of_the_atoms'_spins": 1.0, "shells_with_the_same_sign_of_a": "5 of 5", "same_strongest_shell": true, "mean_change_in_the_largest_principal_value_percent": 1}, "r²SCAN": {"overlap_of_the_atoms'_spins": 0.9, "shells_with_the_same_sign_of_a": "5 of 5", "same_strongest_shell": true, "mean_change_in_the_largest_principal_value_percent": 15}, "PBEsol": {"overlap_of_the_atoms'_spins": 0.74, "shells_with_the_same_sign_of_a": "4 of 5", "same_strongest_shell": true, "mean_change_in_the_largest_principal_value_percent": 43}}, "host_crystal": {"space_group": "P6_3mc", "primitive_cell_Å": ["3.1071 0.0000 0.0000", "-1.5536 2.6908 0.0000", "0.0000 0.0000 4.9789"], "supercell_matrix": [[-4, 0, 0], [1, -2, 2], [2, 5, 0]], "nearest_image_Å": 12.4}, "run_times": ["a rough start in PBEsol or PBEsol+U, an HSE06 relaxation, and the couplings in HSE06 and then in the three other methods, and in PBEsol on a mesh, in VASP (160 atoms): 2,246 s on 16 vCPUs (Intel Xeon)."]}